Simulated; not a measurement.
{"formula": "InSe", "space_group": "R3m", "property": "point defect", "of": {"defect": "Se vacancy", "site": ["Se", "3a", 0, 0, 0.4938]}, "method": {"name": "HSE06 supercell at one k-point, with the atoms relaxed from where r²SCAN+rVV10 left them after a search in PBEsol, and corrected for its size, with r²SCAN+rVV10's changes of energy in a larger supercell of 128 atoms", "program": "VASP 6.6.1, with our DFT code for the band gap and the permittivities, and pydefect 0.10.1 for the correction", "known_error": "Seven anion vacancies' levels were 0.5 eV from measured ones on average; those tests had no larger supercell and no relaxation in the hybrid."}, "notes": ["An element's sites are numbered in the order in which the structure lists them."], "caution": "The crystal's structure or ground state is in some doubt; see the notes after the results.", "structure": {"cell": {"a": 4.019, "c": 25.252}, "sites": [["In", "3a", 0, 0, 0], ["In", "3a", 0, 0, 0.1103], ["Se", "3a", 0, 0, 0.2832], ["Se", "3a", 0, 0, 0.4938]], "relaxed_in": "r²SCAN+rVV10", "starting_structure": "a calculated one from the Materials Project"}, "values": {"host_band_gap_eV": 1.15, "stable_charges": [0], "transition_levels": []}, "ground_state": {"method": "r²SCAN+rVV10", "program": "our DFT code", "energy_above_hull_meV_per_atom": 0, "magnetic_order": "none"}, "notes_on_the_results": {"notes": ["Charges from +2 to −4 were calculated, in a supercell of 48 atoms whose images lie 11.9 Å apart. There, at one mean-value k-point, away from Γ, VASP relaxed 35 defect structures with PBEsol, and then, with r²SCAN+rVV10, the best at each charge that the defect held. A relaxation stops, often at its first step in the second functional, once it is predicted to gain under 4 meV more in the first or 8 meV in the second, and that gain is counted. One that runs out of steps may have up to 50 meV left. The size correction (after Kumagai and Oba) uses a static permittivity of 7.6 to 10.7 by axis. Each of two sites of Se had its own search through the charges. The numbers here are for the site Se2, on which the defect costs least in r²SCAN+rVV10, to within 0.1 eV, in mid-gap.", "VASP then relaxed the perfect cell and five of the defect's structures in HSE06, on the same lattice but without dispersion forces. The perfect cell's atoms moved by up to 0.03 Å, which gained 0.04 eV, and the defect's structures were given the same moves beforehand. The valence-band top is the perfect cell's highest level, moved by r²SCAN's step from its k-point to the true top, and the gap of 1.1 eV is HSE06's by our DFT code.", "With r²SCAN+rVV10, VASP also relaxed the states that are stable or nearly so in a larger supercell, of 128 atoms whose images lie 16.1 Å apart, and corrected them likewise. That changed their energies by +0.06 eV at 0, +0.14 eV at −1 and +0.30 eV at −2. HSE06 wasn't run in that cell, and its energies at those charges are given the same changes.", "The defect is neutral at every Fermi level, with no level found in the gap. No positive state was found to be stable in the gap. No negative state was found to be stable in the gap (though the crossing (0/−1) lies only 0.09 eV inside the conduction band).", "Counting from the valence-band top, the study from r²SCAN+rVV10's energies, in the same gap, has (0/−1) at 1.12 eV.", "At a charge of 0, its 3 nearest In (at first 2.63 Å away) move about 0.3 Å inwards.", "At a charge of −2 it can rearrange, but the best such structure that was found misses being stable by 0.47 eV where it comes nearest: its 3 nearest In (at first 2.63 Å away) move by 0.2 to 0.8 Å inwards.", "The defect's own relaxation in HSE06 gained 0.01 eV at 0, 0.01 eV at −1, 0.01 eV at −2, 0.01 eV at −3 and 0.01 eV at −4.", "The levels on the other site are only for information, and are from r²SCAN+rVV10's energies in the first supercell, counted from HSE06's valence-band top. On Se1 it costs 0.02 eV more in mid-gap, and has (0/−1) at 1.02 eV.", "The remaining notes are on the crystal's structure and ground state.", "At its size, the gap in r²SCAN+rVV10 is typically 20 to 40% too narrow, by our tests, and can be under half the real one."]}, "run_times": {"this_property": ["Our DFT code, r²SCAN single point, 2 runs (4 atoms): 4 s (100 k-points) and 9 s (392 k-points) on 4 vCPUs (AMD EPYC).", "Our DFT code, r²SCAN single point with band energies, 3 runs (4 atoms): from 7 s (196 k-points, bands at 4 k-points) to 11 s (242 k-points, bands at 150 k-points) on 4 vCPUs (AMD EPYC), summing to 26 s.", "Our DFT code, HSE06 single point (4 atoms, 196 k-points): 27 s on 16 vCPUs (AMD EPYC).", "Our DFT code, r²SCAN DFPT Γ-point phonons, permittivity and Born charges with their ground state (4 atoms, 242 k-points, further k-points of its own for the field's response): 24 s on 16 vCPUs (AMD EPYC).", "pydefect, finite-size charge corrections, 41 runs: 1 to 3 s each on 4 vCPUs, summing to 87 s.", "Its runs, timed or not, include those on the perfect crystal, and the semilocal search for the defect's structures."]}}